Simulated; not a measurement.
{"formula": "Cs2NiF5", "space_group": "P4/mmm", "property": "orbital make-up of the electronic states", "method": {"name": "r²SCAN+U (U = 2.4 eV on Ni), with Löwdin's projections of the states", "program": "our DFT code", "known_error": "In our tests on eleven compounds of Cr to Ni, VASP's U, which acts on other orbitals than our DFT code's, gave the d states 1 to 9 points more of the valence edge, in one made the lowest empty state another band's, and moved the d states' centre up by up to 0.4 eV and the anion's p down by up to 0.6 in the five where those were compared, while another choice of orbitals often changes a share by 10 to 60% of itself."}, "notes": ["Our DFT code projects the states on free atoms' orbitals, made orthogonal by Löwdin's method, and our own script averages over energy, so counts and shares are approximate.", "A shell's centre is the mean energy of the middle 80% of its filled states, over all its element's atoms, and its marks are the means around their 10% and 90% points. Its count includes its share of the bonds, so a formally empty shell has one too.", "What a shell has below the lowest energy that is counted, as in the 2s bands of N, O and F, is left out, so its count can be short.", "Energies are from the valence-band top, and states are counted down to −12 eV, or −17 for Cs 5p. A shell may have gaps between its marks, so its centre is a mean and needn't be a level. Weight in a distant band can pull a mark far out, and the centre too.", "The U lowers the filled states of the shell that it acts on and raises the empty ones, so these figures depend on its size.", "The shares of the highest filled and the lowest empty state are means over any states that are degenerate with them. Those within 0.3 eV can differ, since a flatter band nearby can outweigh that state.", "The rest of the states lies in shells that aren't named, such as most elements' outer s, or in no orbital, as between the atoms. Most metals' empty p shells aren't projected on, so their neighbours' counts and shares take in part of that weight.", "The empty d shell of Cs isn't projected on, so the other atoms' shares take in part of that weight.", "These states are calculated without spin–orbit coupling, which would split Cs 5p.", "The remaining notes are on the crystal's structure and ground state.", "In our tests on five chlorides and bromides, the gap in r²SCAN with a U was up to 1.5 eV too narrow. We have tested no fluoride, whose gap may be several eV too narrow.", "r²SCAN+U can choose the wrong magnetic order, or give one to a crystal that really has none."], "caution": "The crystal's structure or ground state is in some doubt; see the notes after the results.", "structure": {"cell": {"a": 6.375, "c": 4.108}, "sites": [["Cs", "2e", 0, 0.5, 0.5], ["Ni", "1a", 0, 0, 0], ["F", "1b", 0, 0, 0.5], ["F", "4j", 0.2015, 0.2015, 0]], "relaxed_in": "r²SCAN+U (U = 2.4 eV on Ni)", "starting_structure": "a calculated one, made by putting other elements into a structure from the Materials Project or the Crystallography Open Database and relaxing it with the learned potential PET-OMat"}, "values": {"filled_shells": {"Cs 5p": {"electrons_per_atom": 6.0, "centre_eV": -5.13, "lower_mark_eV": -5.5, "upper_mark_eV": -3.7}, "Ni 3d": {"electrons_per_atom": 7.9, "centre_eV": -2.72, "lower_mark_eV": -4.7, "upper_mark_eV": -0.5}, "F 2p": {"electrons_per_atom": 5.7, "centre_eV": -2.02, "lower_mark_eV": -4.3, "upper_mark_eV": -0.7}}, "shares_within_0.3_eV_of_the_valence_band_top_percent": {"F 2p": 64, "Ni 3d": 34, "the rest": 3}, "shares_within_0.3_eV_of_the_conduction_band_bottom_percent": {"Ni 3d": 52, "F 2p": 46, "the rest": 2}, "shares_of_the_highest_filled_state_percent": {"F 2p": 67, "Ni 3d": 31, "the rest": 2}, "shares_of_the_lowest_empty_state_percent": {"Ni 3d": 52, "F 2p": 45, "the rest": 3}}, "ground_state": {"method": "r²SCAN+U", "program": "our DFT code", "energy_above_hull_meV_per_atom": 0, "magnetic_order": "antiferromagnetic"}, "notes_on_the_results": {"notes": ["The highest energy at which Cs 5p holds most of the states is −4.58 eV, and the next band begins 0.05 eV above that.", "The remaining notes are on the crystal's structure and ground state.", "The electrons with a U may settle in several states, and this is the lowest that a search found in this cell."]}, "run_times": {"this_property": ["Our DFT code, r²SCAN+U single point with density of states (16 atoms, 4×4×4 k-mesh, 9×9×9 k-mesh for the density of states, spin-polarised): 65 s on 16 vCPUs (Intel Xeon)."]}}